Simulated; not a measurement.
{"formula": "LaRhGe3", "space_group": "I4mm", "property": "surface energy and work function", "of": {"face": "(1 0 1)", "terminations": ["half a plane of La, with Ge at 0.97 Å beneath it as cut", "half a plane of La, with Ge at 1.06 Å beneath it as cut"]}, "method": {"name": "r²SCAN on a slab", "program": "dft", "known_error": "In our r²SCAN tests, work functions were 0.2 eV too low on average and up to 0.7 (37 faces of 16 crystals), and five elements' mean surface energies within 21% of measurement; compounds' are untested."}, "notes": ["The surface stress is rough: in our test on one face of a metal, it went from 0.8 to 1.9 N/m with the mesh and the thickness.", "The cut leaves half of one plane on each side, and a face that ends in a whole plane can have very different values.", "The cut breaks 24.5 La–Ge (3.24 to 3.45 Å), 10.2 La–Rh (3.43 to 3.53 Å), 4.1 Ge–Ge (2.73 Å) and 4.1 Rh–Ge (2.45 Å) bonds per nm², for the two new faces together.", "The slab's two sides differ, so its energy and stress are their means, and any pair of numbers is in the order of the terminations.", "The slab is bare and stoichiometric. A learned potential (PET-OMat) chose its cut and starting positions, from which r²SCAN relaxed it, with its middle held. A reconstruction may have been missed, and no other thickness was tried."], "structure": {"cell": {"a": 4.44, "c": 10.075}, "sites": [["La", "2a", 0, 0, 0], ["Rh", "2a", 0, 0, 0.3404], ["Ge", "2a", 0, 0, 0.5798], ["Ge", "4b", 0, 0.5, 0.238]], "relaxed_in": "r²SCAN", "starting_structure": "a calculated one from the Materials Project", "slab": {"atoms": 40, "thickness_A": 16.3, "surface_cell": {"a": 5.94, "b": 8.64, "gamma": 107.6}}}, "values": {"mean_surface_energy_J_per_m2": 1.18, "work_function_eV": [3.1, 2.97], "mean_tensile_surface_stress_averaged_over_directions_N_per_m": 1.6, "outer_atoms_move_out_from_slab_middle_A": [{"La": -0.33}, {"La": -0.48}]}, "ground_state": {"method": "r²SCAN", "program": "dft", "energy_above_hull_meV_per_atom": 0, "magnetic_order": "none"}, "notes_on_the_results": {"notes": ["Another cut of this face gives 1.21 J/m², as the mean of its two sides."]}, "run_times": {"this_property": ["The learned potential PET-OMat, first guess at the structure, which DFT may not use (5 atoms): 9 s on 4 vCPUs (AMD EPYC).", "The learned potential PET-OMat, screening and relaxations of candidate slabs, 3 runs (at most 112 atoms): from 28 s (1 face) to 96 s (12 faces) on 16 vCPUs, summing to 2.6 min.", "r²SCAN relaxation in a fixed cell, 4 runs (cell with vacuum, 5 steps): from 18 s (15 atoms, 81 k-points) to 2.7 min (40 atoms, 35 k-points) on 16 vCPUs (AMD EPYC), summing to 5.4 min.", "r²SCAN single point, 4 runs: from 66 s (10 atoms, 1,120 k-points) to 2.9 min (40 atoms, 70 k-points, cell with vacuum) on 16 vCPUs (AMD EPYC), summing to 6.5 min.", "r²SCAN single point, 4 runs: from 23 s (5 atoms, 13×13×13 k-mesh) to 78 s (5 atoms, 2,704 k-points) on 4 vCPUs (AMD EPYC), summing to 3.7 min.", "Together these used 4.1 vCPU-hours.", "These runs were for 4 cuts of its faces together."]}}